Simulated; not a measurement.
{"material": "amorphous Sb₃₈As₂₂Te₄₀", "nominal_atomic_percent": {"As": 22.0, "Sb": 38.0, "Te": 40.0}, "how_its_cells_were_made": "A learned potential (a NEP) cooled 6 melts of about 100 atoms (starting temperature 1200 K) at 0.7 to 2.1 K/ps, under 0.3 GPa, and another, PET-MAD, annealed them. VASP, in r²SCAN+rVV10 without spin, then relaxed each glass's atoms and volume at 0 K. The melts were cooled under a load, which was chosen to bring six trial glasses near their measured densities. So fast a quench leaves more disorder than a real glass has, and the composition may really crystallise or unmix.", "cells": 6, "density": {"method": "The volume that VASP's r²SCAN+rVV10 gave after the learned potential's quench.", "known_error": "It was about 4% under the measured density in 32 chalcogenide glasses and films.", "g_per_cm3": 5.81}, "thermal_conductivity": {"method": "Calculated by the harmonic theory of Allen and Feldman, in r²SCAN+rVV10 without spin, by our plane-wave PAW DFT code. That relaxed each cell's atoms again at its volume, to 0.003 eV/Å, and found its force constants by perturbation theory, at 300 eV and Γ. They were interpolated to 4×4×4 wavevectors, with the long-ranged forces of the Born charges. Those forces are left out in cells 1, 3, 4 and 5, where the filled and empty levels at that k-point, which may be a defect's, lie within 0.5 eV, and the levels there are smeared by 0.05 eV. A mode's diffusivity sums its couplings to the others by the heat flux, and we gave that sum's delta function a Gaussian's standard deviation of 0.29 to 0.3 meV, which is four spacings of the lower half of the modes. The modes have Bose–Einstein statistics, and the structure is frozen at every temperature. Anharmonicity, the long free paths of sound waves, any electrons' heat and a film's interfaces are left out.", "known_error": "It usually reads low, and it failed its check on changes. For about 35 chalcogenide glasses and films at room temperature, it gave a median of about 0.75 of the measured value, and 0.6 to 1.15 for eight in ten. Most bulk selenides read about 0.7, as did Ge₂Sb₂Te₅, the best-measured film, while one laboratory's films and two Te-rich glasses mostly read high. It followed the changes among bulk Ge–Ga–Se glasses, but among like tellurides it did worse than assuming none. Other temperatures are unchecked, and many such glasses soften or crystallise below 600 K.", "numerical_tests": "In tests on about ten chalcogenide cells, another k-point moved the value at 300 K by up to 4%, and the recommended 500 eV by about 1% at most. Leaving out the Born charges' forces lowered it by 2 to 6%. VASP's force constants, with our own sum, gave 7% more in one cell. Twice the atoms moved GeSe₂'s by −1 ± 3%.", "cautions": ["Some of these results are doubtful; see the notes after them."], "at_300_k_w_per_m_k": 0.158, "its_standard_error_over_the_cells": 0.002, "by_cell_at_300_k_w_per_m_k": {"1": 0.163, "2": 0.156, "3": 0.162, "4": 0.163, "5": 0.152, "6": 0.154}, "thermal_diffusivity_at_300_k_mm2_per_s": 0.128, "by_temperature_w_per_m_k": {"100 K": 0.149, "150 K": 0.155, "200 K": 0.157, "250 K": 0.158, "300 K": 0.158, "400 K": 0.159, "500 K": 0.159, "600 K": 0.16}, "notes_on_the_results": {"cautions": ["In cells 3 and 5, some interpolated modes away from Γ are imaginary, and are left out.", "In cell 3, halving or doubling the Gaussian changes the value at 300 K by 14%.", "In cell 3, halving or doubling the Gaussian changes the value at 100 K by 16%."]}}, "minimum_thermal_conductivity": {"method": "Cahill and Pohl's formula, for comparison, with the speeds of sound from Voigt's averages of VASP's r²SCAN+rVV10 elastic constants. For those a learned potential proposed how the ions follow a strain.", "known_error": "It reads high. For about 35 chalcogenides, the value at 300 K was a median 1.3 times the measured one, and 1.1 to 2.1 for eight in ten. Such cells' Young's moduli average about 14% under the measured ones, so the speeds are probably a little low.", "longitudinal_and_transverse_speeds_km_per_s": [2.33, 1.22], "at_300_k_w_per_m_k": 0.26, "at_high_temperature_w_per_m_k": 0.26}, "thermodynamics": {"method": "Our harmonic sums over the same r²SCAN+rVV10 modes of our DFT code, at constant volume.", "known_error": "They weren't checked against measurements. They leave out anharmonicity, expansion, the glass transition and the configurational entropy.", "heat_capacity_j_per_g_k": {"100 K": 0.177, "150 K": 0.198, "200 K": 0.207, "250 K": 0.211, "300 K": 0.213, "400 K": 0.216, "500 K": 0.217, "600 K": 0.218}, "vibrational_entropy_at_300_k_j_per_k_and_mole_of_atoms": 47.7, "zero_point_energy_mev_per_atom": 19.3}, "vibrations": {"method": "Our sums over the same harmonic r²SCAN+rVV10 modes and Allen–Feldman diffusivities of our DFT code, with the cells pooled. A participation ratio is 1 where all atoms share a mode's energy equally.", "known_error": "They weren't checked against measurements. In four cells of various glasses, VASP's wavenumbers agreed within about 5 cm⁻¹ (root mean square). So small a cell describes the lowest band poorly, and overstates a localised mode's participation ratio.", "columns": ["per cent of the modes", "their mean diffusivity in mm²/s", "per cent of the conductivity at 300 K", "their mean participation ratio at Γ", "per cent of the infrared intensity at Γ, by the Born charges of cells 2 and 6"], "by_wavenumber_per_cm": {"0 to 20": [3.0, 0.537, 13.1, 0.39, 1.0], "20 to 40": [11.2, 0.29, 26.2, 0.48, 6.8], "40 to 60": [15.5, 0.202, 25.0, 0.48, 8.9], "60 to 80": [14.9, 0.148, 17.5, 0.45, 12.3], "80 to 100": [9.7, 0.092, 7.1, 0.33, 14.3], "100 to 120": [6.7, 0.054, 2.9, 0.21, 15.9], "120 to 140": [7.3, 0.049, 2.8, 0.19, 14.0], "140 to 160": [10.1, 0.041, 3.2, 0.2, 13.3], "160 to 180": [8.9, 0.024, 1.6, 0.15, 7.1], "180 to 200": [5.7, 0.009, 0.4, 0.07, 3.4], "200 to 220": [3.8, 0.004, 0.1, 0.05, 2.1], "220 to 240": [2.2, 0.003, 0.0, 0.04, 0.6], "240 to 260": [0.9, 0.001, 0.0, 0.03, 0.2]}}, "notes_on_the_results": {"remarks": ["2 of the 6 melts showed Bragg peaks at first, and ended amorphous only when cooled again, faster."]}, "run_times": ["r²SCAN+rVV10 relaxation, perturbation theory and Allen–Feldman sums in our DFT code, 4 runs (100 atoms): 2,879 to 3,121 s each on 16 vCPUs (AMD EPYC).", "r²SCAN+rVV10 relaxation, perturbation theory with a field and Allen–Feldman sums in our DFT code, 2 runs (100 atoms): 3,232 to 3,289 s each on 16 vCPUs (AMD EPYC)."]}